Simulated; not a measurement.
{"formula": "NbO2Br", "space_group": "Pnma", "property": "spin–orbit splittings at the band edges", "method": {"name": "r²SCAN with spin–orbit coupling", "program": "dft", "known_error": "In our tests on 11 semiconductors with no atom heavier than tellurium, r²SCAN's split-off energies were typically 5% under the measured ones (in Carrier and Wei, arXiv:cond-mat/0403409), while its gaps are usually too narrow, and its spin splittings have had only one test against measurement (Sakano et al., arXiv:1205.3005)."}, "notes": ["The bands, and so the gap, were made self-consistent with spin–orbit coupling, with no atom moved.", "The crystal has an inversion, which with time reversal keeps every level twofold, so no band's spins are split.", "Coordinates of k are in the reciprocal axes of the conventional cell.", "The remaining notes are on the crystal's structure and ground state.", "The gap in r²SCAN+rVV10 is typically 20 to 30% too narrow, by our tests."], "values": {"r²SCAN_gap_without_the_coupling_eV": 1.98, "r²SCAN_gap_with_the_coupling_eV": 1.96, "valence_top_at": "near k = (0, 0.31, 0)", "conduction_bottom_at": "Γ", "valence_spin_splitting_meV": 0, "valence_spin_splitting_coefficient_α_eV_Å": 0, "conduction_spin_splitting_meV": 0, "conduction_spin_splitting_coefficient_α_eV_Å": 0}, "structure": {"cell": {"a": 19.38, "b": 3.678, "c": 3.883}, "sites": [["Nb", "4c", 0.0734, 0.25, 0.0374], ["O", "4c", 0.0814, 0.25, 0.4982], ["O", "4c", 0.4663, 0.25, 0.4846], ["Br", "4c", 0.3205, 0.25, 0.4943]], "relaxed_in": "r²SCAN+rVV10", "starting_structure": "a calculated one, made by putting other elements into a structure from the Materials Project or the Crystallography Open Database and relaxing it with the learned potential PET-OMat"}, "ground_state": {"method": "r²SCAN+rVV10", "program": "dft", "energy_above_hull_meV_per_atom": 0, "magnetic_order": "none"}, "notes_on_the_results": {"notes": ["Without the coupling, neither edge is a threefold level that lies clear of the other bands, so no split-off energy is given."]}, "run_times": {"this_property": ["r²SCAN single point, 2 runs (16 atoms): 7 s (30 k-points) and 12 s (160 k-points) on 4 vCPUs.", "r²SCAN single point with band energies (16 atoms, 30 k-points, bands at 66 k-points): 9 s on 16 vCPUs (Intel Xeon).", "r²SCAN single point with band energies (16 atoms, 30 k-points, bands at 12 k-points): 9 s on 4 vCPUs (Intel Xeon).", "r²SCAN+SOC single point with band energies (16 atoms, 30 k-points, with a search for the band edges over many further k-points): 15 s on 16 vCPUs (Intel Xeon).", "Together these used 8.3 vCPU-minutes."]}}